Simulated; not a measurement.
{"formula": "HgZn3O4", "space_group": "Pmn2_1", "property": "relaxed structure and formation energy", "method": {"name": "r²SCAN", "program": "dft", "known_error": "On oxides and halides in our tests, it missed measured formation enthalpies by 0.07 eV per atom and volumes by 1% on average. Its competing phases and elements may have used any of our builds. Put on one zero, their energies agreed within 0.13 meV per atom in nine of ten, but about one magnetic run in fifty ended in another state."}, "notes": ["A learned potential took the relaxation's first steps, and DFT finished it. No distortion of lower symmetry was looked for, except any that an order of spins or orbitals brings, so the crystal may be unstable against one.", "The values with spin–orbit coupling rest on a further run, with no atom moved. All the others leave it out.", "The hull is built from a list of measured and predicted phases of these elements, in the same method. Most of those were relaxed by a learned potential and then loosely by DFT, which in a few left the potential's cell as it was.", "A label such as Zn1 counts that element's sites, in the structure's order.", "The formation energy is relative to solid Hg, hcp Zn and O₂ molecules.", "Our list of phases has no other structure of this formula, so none was compared.", "Its two gaps alone don't show whether spin–orbit coupling has inverted the bands.", "The gap of an oxide of Zn, Cd, In or tetravalent Sn in r²SCAN is often half the real one."], "caution": "Some of these results are doubtful; see the notes after them.", "values": {"formation_energy_eV_per_atom": -1.274, "energy_above_hull_meV_per_atom": 54, "cohesive_energy_eV_per_atom": 3.3, "band_gap_eV": 0.11, "gap_is_direct": true, "least_direct_gap_eV": 0.11, "density_g_per_cm3": 7.33, "volume_Å3_per_atom": 13.05, "magnetic_order": "none", "formation_energy_with_spin_orbit_eV_per_atom": -1.273, "band_gap_with_spin_orbit_eV": 0.08, "least_direct_gap_with_spin_orbit_eV": 0.08, "dimensions_of_bonding": 3, "is_polar": true, "nearest_neighbours_Å": {"Zn–O": 1.96, "Hg–O": 2.25}, "neighbours": {"Hg": "4 O (2 at 2.25, 1 at 2.27 and 1 at 2.29 Å) [HgO₄ tetrahedron]", "Zn1": "4 O (2 at 1.96, 1 at 1.97 and 1 at 1.98 Å) [ZnO₄ tetrahedron, angles 101 to 115°]", "Zn2": "4 O (2 at 1.97, 1 at 1.98 and 1 at 1.99 Å) [ZnO₄ tetrahedron, angles 106 to 116°]", "O1": "3 Zn (1 at 1.98 and 2 at 1.99 Å) and 1 Hg at 2.29 Å", "O2": "3 Zn (1 at 1.97 and 2 at 1.98 Å) and 1 Hg at 2.27 Å", "O3": "3 Zn (1 at 1.96 and 2 at 1.97 Å) and 1 Hg at 2.25 Å"}, "shortest_distances_of_other_pairs_Å": {"Zn–Zn": 3.26, "Hg–Zn": 3.31}, "lowest_mixture_of_other_formulas": [{"formula": "ZnO", "space_group": "P6_3mc", "share_of_atoms": 0.75, "formation_energy_eV_per_atom": -1.636, "structure_is_from": "the Materials Project"}, {"formula": "HgO", "space_group": "Pnma", "share_of_atoms": 0.25, "formation_energy_eV_per_atom": -0.403, "structure_is_from": "the Materials Project"}], "energy_above_that_mixture_meV_per_atom": 54}, "structure": {"cell": {"a": 6.677, "b": 5.777, "c": 5.411}, "sites": [["Hg", "2a", 0, 0.1637, 0], ["Zn", "2a", 0, 0.8217, 0.4977], ["Zn", "4b", 0.2486, 0.336, 0.4956], ["O", "2a", 0, 0.157, 0.4234], ["O", "2a", 0, 0.7935, 0.861], ["O", "4b", 0.2266, 0.6501, 0.3578]], "relaxed_in": "r²SCAN", "before_relaxation": {"source": "a calculated one from the Alexandria database", "space_group": "Pmn2_1", "cell": {"a": 6.786, "b": 5.879, "c": 5.509}, "sites": [["Hg", "2a", 0, 0.163, 0], ["Zn", "2a", 0, 0.8226, 0.4991], ["Zn", "4b", 0.2487, 0.3365, 0.4973], ["O", "2a", 0, 0.1576, 0.4237], ["O", "2a", 0, 0.7934, 0.8621], ["O", "4b", 0.2264, 0.6502, 0.3593]]}}, "notes_on_the_results": {"notes": ["With a gap as narrow as this crystal's, r²SCAN can put the wrong valley lowest, as it does in Ge.", "Through its 4 O, Hg shares corners with 12 Zn. Through its 4 O, each Zn shares corners with 4 Hg and 8 Zn (Zn–O–Zn 112 to 118°).", "No moments survive from a start with parallel spins.", "The band gap is direct, at Γ."]}, "run_times": {"relaxation_and_ground_state": ["The learned potential PET-MAD, first guess at the structure, which DFT may not use (16 atoms): 12 s on 4 vCPUs (AMD EPYC).", "r²SCAN single point, 6 runs (16 atoms): from 8 s (72 k-points, light settings) to 31 s (48 k-points, spin-polarised) on 4 vCPUs, summing to 2.0 min.", "r²SCAN relaxation (16 atoms, 200 k-points, 5 steps): 65 s on 4 vCPUs (Intel Xeon Platinum 8488C).", "r²SCAN single point with band energies, 3 runs (16 atoms, 120 k-points): from 12 s (bands at 4 k-points) to 95 s (bands at 138 k-points) on 4 vCPUs, summing to 2.0 min.", "r²SCAN+SOC single point with band energies (16 atoms, 72 k-points, bands at 12 k-points): 61 s on 4 vCPUs (Intel Xeon 6975P-C).", "r²SCAN+SOC single point with band energies (16 atoms, 72 k-points, with a search for the band edges over many further k-points): 26 s on 16 vCPUs (AMD EPYC).", "Together these used 32 vCPU-minutes."]}}